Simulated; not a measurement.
{"formula": "Rb2AgNbS4", "space_group": "Fddd", "property": "dielectric response", "method": {"name": "r²SCAN perturbation theory for the field, and r²SCAN+rVV10 finite displacements for the vibrations, at 0 K", "program": "dft", "known_error": "In our tests against measurements, in r²SCAN, electronic permittivities under 5, in transition metals' compounds, were typically 10% off (4 crystals), and static ones under 20 were 4% off (85, mostly measured at room temperature)."}, "notes": ["The indices and the reflectance, at normal incidence, hold well below the gap and above the vibrations, and the polarisability is by Clausius and Mossotti's relation. A single permittivity is a mean over directions, and the single index and the reflectance follow from the mean electronic permittivity. The principal indices are listed lowest first, and the birefringence is their spread.", "Tensors have x along a and y in the plane of a and b, and a Born tensor is that of the atom at its site's listed position, with a row for each direction of the field.", "The listed frequencies are harmonic, at Γ and transverse, with each degenerate set given once. Stability away from Γ wasn't calculated.", "The remaining notes are on the crystal's structure and ground state.", "r²SCAN+rVV10 puts Cu's and Ag's filled d levels too high, so such a compound's gap is typically 0.6 to 1.1 eV too narrow, and can close."], "caution": "Some of these results are doubtful; see the notes after them.", "values": {"static_permittivity": 6.65, "electronic_permittivity": 4.03, "ionic_permittivity": 2.63, "refractive_index": 2.01, "principal_refractive_indices": [1.885, 1.936, 2.186], "birefringence": 0.301, "reflectance_below_the_gap": 0.112, "electronic_polarisability_Å3_per_formula_unit": 27.7, "static_permittivity_tensor": [[7.89, 0, 0], [0, 6.54, 0], [0, 0, 5.53]], "electronic_permittivity_tensor": [[4.78, 0, 0], [0, 3.75, 0], [0, 0, 3.55]], "born_charges_e": [{"site": "Rb", "mean": 1.26, "tensor": [[1.16, 0.01, 0], [0.07, 1.33, 0], [0, 0, 1.28]]}, {"site": "Ag", "mean": 0.36, "tensor": [[0.2, 0, 0], [0, 0.44, 0], [0, 0, 0.45]]}, {"site": "Nb", "mean": 2.46, "tensor": [[3.69, 0, 0], [0, 2.07, 0], [0, 0, 1.61]]}, {"site": "S", "mean": -1.33, "tensor": [[-1.55, 0.83, -0.69], [0.41, -1.29, 0.68], [-0.28, 0.58, -1.15]]}], "infrared_active_frequencies_cm-1": [48, 49, 54, 70, 76, 83, 92, 92, 153, 158, 161, 197, 202, 254, 416, 423, 428], "permittivity_that_each_adds": [0.41, 0.24, 0.05, 0.0, 0.26, 0.04, 0.55, 0.5, 0.07, 0.0, 0.0, 0.03, 0.02, 0.04, 0.22, 0.11, 0.08], "other_optical_frequencies_cm-1": [15, 28, 31, 42, 45, 73, 73, 77, 86, 87, 90, 91, 93, 157, 157, 167, 170, 172, 200, 204, 250, 250, 254, 414, 416, 423, 432, 443], "highest_polar_longitudinal_frequency_cm-1": 444}, "structure": {"origin_choice": 2, "cell": {"a": 5.906, "b": 13.459, "c": 23.266}, "sites": [["Rb", "16g", 0.125, 0.125, 0.4443], ["Ag", "8a", 0.125, 0.125, 0.125], ["Nb", "8b", 0.125, 0.125, 0.625], ["S", "32h", 0.0917, 0.2737, 0.9322]], "relaxed_in": "r²SCAN+rVV10", "starting_structure": "a measured one from the Crystallography Open Database"}, "ground_state": {"method": "r²SCAN+rVV10", "program": "dft", "energy_above_hull_meV_per_atom": 0, "magnetic_order": "none"}, "notes_on_the_results": {"notes": ["Of the 2.63 that the ions add to the mean permittivity, 0.55 comes from the vibration at 92 cm⁻¹ (kinetic energy 57% Rb, 24% S and 19% Nb), 0.50 from that at 92 cm⁻¹ (48% Rb, 26% Nb and 25% S) and 0.41 from that at 48 cm⁻¹ (81% Rb). The polar vibrations' mean frequency, weighted by what each adds and taken over inverse squares, is 74 cm⁻¹.", "The lowest optical vibration's kinetic energy is 78% Rb and 22% S, and the highest one's 67% S and 32% Nb.", "The lowest frequency is too near zero to tell whether the crystal would distort, since for such a vibration a real one under 20 cm⁻¹ can't be told from an imaginary one.", "The structure's symmetry forbids piezoelectricity."]}, "run_times": {"this_property": ["r²SCAN+rVV10 finite-difference Γ-point phonons with their ground state (16 atoms, 40 k-points): 1.7 min on 16 vCPUs (Intel Xeon).", "r²SCAN DFPT permittivity and Born charges with their ground state (16 atoms, 40 k-points, further k-points of its own for the field's response): 16 s on 16 vCPUs (AMD EPYC).", "Together these used 31 vCPU-minutes."]}}